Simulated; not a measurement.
{"formula": "FeRhPt3", "space_group": "Cmcm", "property": "Bader charges", "method": {"name": "r²SCAN, with Bader's analysis of the density", "program": "our DFT code", "known_error": "In our tests on over 100 crystals, our DFT code's and VASP's mean charges of an element differed by 0.01 e in the median, and by about 0.3 e at most, in perchlorates, where our DFT code's match a calculation with all the electrons."}, "notes": ["Sites are numbered by element in the order of the structure's list, and are given only where an element's atoms differ by 0.05 e or more.", "A Bader charge is not an oxidation state: in a salt it's usually smaller, and in an alloy it also counts how the atoms share the space.", "Our own script averages the atoms' charges, and gives any maximum of the density on a bond between two like atoms of a non-metal or metalloid to those atoms.", "Electrons between the atoms, as in an electride, count as an atom's unless the density has a maximum there.", "The values leave out spin–orbit coupling.", "The remaining notes are on the crystal's structure and ground state.", "r²SCAN puts the magnetic metals Cr, Fe and Co too low in energy beside many of their compounds, so one that has been made can seem unstable, most of all where that element is among its competing phases.", "The magnetic orders were compared without spin–orbit coupling, which is strong on Rh, and can change which is lowest.", "r²SCAN can give a metal moments that are too large, or that the real one lacks, and can choose the wrong order."], "structure": {"cell": {"a": 3.871, "b": 19.517, "c": 3.847}, "sites": [["Fe", "4c", 0, 0.1502, 0.25], ["Rh", "4c", 0, 0.3492, 0.25], ["Pt", "4c", 0, 0.5529, 0.25], ["Pt", "4c", 0, 0.7504, 0.25], ["Pt", "4c", 0, 0.9454, 0.25]], "relaxed_in": "r²SCAN", "starting_structure": "a calculated one from the Alexandria database"}, "values": {"mean_charges_e": {"Fe": 0.97, "Rh": 0.03, "Pt": -0.33}, "charges_of_unlike_sites_e": {"Pt1": -0.27, "Pt2": -0.47, "Pt3": -0.26}, "mean_basin_volumes_Å3": {"Fe": 9.6, "Rh": 14.1, "Pt": 16.3}}, "ground_state": {"method": "r²SCAN", "program": "our DFT code", "energy_above_hull_meV_per_atom": 11, "magnetic_order": "ferromagnetic"}, "run_times": {"this_property": ["Our DFT code, r²SCAN single point with Bader charges (10 atoms, 640 k-points, spin-polarised): 40 s on 16 vCPUs (AMD EPYC)."]}}